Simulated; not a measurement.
{"formula": "Sr3Sn4Bi", "space_group": "I4/mcm", "property": "relaxed structure and formation energy", "method": {"name": "r²SCAN", "program": "our DFT code", "known_error": "On alloys and other crystals with few anions or none in our tests, it missed measured formation enthalpies by 0.05 eV per atom and volumes by 1.5% on average. Its competing phases and elements may have used any of our builds. Put on one zero, their energies agreed within 0.13 meV per atom in nine of ten, but about one magnetic run in fifty ended in another state."}, "notes": ["A learned potential took the relaxation's first steps, and DFT finished it. No distortion of lower symmetry was looked for, except any that an order of spins or orbitals brings, so the crystal may be unstable against one.", "The values with spin–orbit coupling rest on a further run, with no atom moved. All the others leave it out. In our tests on six compounds, our DFT code and VASP differed by 0.01 eV per atom on average in the coupling's effect on the formation energy.", "The hull is built from a list of measured and predicted phases of these elements, in the same method. Most of those were relaxed by a learned potential and then loosely by DFT, which in a few left the potential's cell as it was.", "Without spin–orbit coupling, which lowers free atoms of Tl, Pb, Bi and Po, the cohesive energy is too high.", "The states at the Fermi level are averaged over about 0.1 eV.", "A label such as Sr1 counts that element's sites, in the structure's order.", "The formation energy is relative to fcc Sr (ferromagnetic in r²SCAN, unlike the real metal; the moments lower that metal by about 8 meV per Sr atom), grey Sn and rhombohedral Bi.", "Our list of phases has no other structure of this formula, so none was compared.", "The relaxed crystal is itself among the listed phases, one from the Materials Project.", "r²SCAN puts grey tin, the reference for Sn, about 0.1 eV per atom too far below white tin, the metal (against the real difference in Mehl et al., arXiv:2010.07168). So a metal's formation energy can be about 0.1 eV too high for each Sn atom, as our fit to measured intermetallics also finds, with a wide scatter. That changes its energy above the hull only where elemental Sn is a competing phase."], "structure": {"cell": {"a": 8.999, "c": 12.874}, "sites": [["Sr", "4a", 0, 0, 0.25], ["Sr", "8h", 0.1644, 0.6644, 0], ["Sn", "16l", 0.1437, 0.6437, 0.3073], ["Bi", "4c", 0, 0, 0]], "relaxed_in": "r²SCAN", "before_relaxation": {"source": "a calculated one from the Materials Project", "space_group": "I4/mcm", "cell": {"a": 8.999, "c": 12.866}, "sites": [["Sr", "4a", 0, 0, 0.25], ["Sr", "8h", 0.1631, 0.6631, 0], ["Sn", "16l", 0.144, 0.644, 0.3073], ["Bi", "4c", 0, 0, 0]]}}, "values": {"formation_energy_eV_per_atom": -0.694, "energy_above_hull_meV_per_atom": 13, "cohesive_energy_eV_per_atom": 3.28, "band_gap_eV": 0.0, "states_at_fermi_level_per_eV_per_atom": 0.54, "unenhanced_sommerfeld_coefficient_mJ_per_K2_per_mol_of_atoms": 1.28, "density_g_per_cm3": 6.03, "volume_Å3_per_atom": 32.58, "magnetic_order": "none", "formation_energy_with_spin_orbit_eV_per_atom": -0.708, "band_gap_with_spin_orbit_eV": 0.0, "states_at_fermi_level_with_spin_orbit_per_eV_per_atom": 0.49, "dimensions_of_bonding": 3, "is_polar": false, "nearest_neighbours_Å": {"Sn–Sn": 2.98, "Sr–Bi": 3.22}, "neighbours": {"Sr1": "2 Bi at 3.22 Å and 8 Sn at 3.54 Å", "Sr2": "2 Bi at 3.36 Å, 8 Sn (2 at 3.48, 4 at 3.72 and 2 at 3.96 Å) and 1 Sr at 4.18 Å", "Sn": "4 Sn (2 at 2.98, 1 at 3.08 and 1 at 3.66 Å) and 5 Sr (1 at 3.48, 2 at 3.54 and 2 at 3.72 Å) [1 more Sr at 3.96 Å]", "Bi": "6 Sr (2 at 3.22 and 4 at 3.36 Å) [octahedron]"}, "lowest_mixture_of_other_formulas": [{"formula": "SrSn2", "space_group": "P6_3mc", "share_of_atoms": 0.75, "formation_energy_eV_per_atom": -0.604, "structure_is_by_analogy": true}, {"formula": "SrBi", "space_group": "P-62m", "share_of_atoms": 0.25, "formation_energy_eV_per_atom": -1.019, "structure_is_by_analogy": true}], "energy_above_that_mixture_meV_per_atom": 13}, "notes_on_the_results": {"notes": ["No lower state came from starting with parallel or opposed spins."]}, "run_times": {"relaxation_and_ground_state": ["The learned potential PET-MAD, first guess at the structure, which DFT may not use (16 atoms): 14 s on 4 vCPUs (AMD EPYC).", "Our DFT code, r²SCAN single point, 5 runs (16 atoms): from 13 s (75 k-points, light settings) to 30 s (16 k-points, spin-polarised) on 4 vCPUs (AMD EPYC), summing to 1.8 min.", "Our DFT code, r²SCAN single point, 5 runs: from 11 s (16 atoms, 200 k-points) to 19 s (32 atoms, 32 k-points, spin-polarised, light settings) on 16 vCPUs (AMD EPYC), summing to 76 s.", "Our DFT code, r²SCAN relaxation (16 atoms, 75 k-points, 6 steps): 19 s on 16 vCPUs (AMD EPYC).", "Our DFT code, r²SCAN single point with band energies (16 atoms, 5×5×5 k-mesh, bands at 61 k-points): 18 s on 16 vCPUs (AMD EPYC).", "Our DFT code, r²SCAN single point with density of states (16 atoms, 75 k-points, 600-point k-mesh for the density of states): 20 s on 16 vCPUs (AMD EPYC).", "Our DFT code, r²SCAN+SOC single point with density of states (16 atoms, 75 k-points, 600-point k-mesh for the density of states): 50 s on 16 vCPUs (AMD EPYC).", "Together these used 57 vCPU-minutes."]}}